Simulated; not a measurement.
{"formula": "Cd4Te3Se", "space_group": "P-43m", "property": "lattice thermal conductivity", "of": {"temperature_K": 600}, "method": {"name": "the phonons' Boltzmann equation with three-phonon, four-phonon and isotope scattering, and wave-like tunnelling between branches, on forces from r²SCAN+rVV10", "program": "The DFT code, phono3py 4.13 and FourPhonon 1.3, with our own scripts for the force constants", "known_error": "In our tests near 300 K, some in PBEsol, crystals that were too anharmonic for this method or had imaginary modes came out at 0.3 to 4 times the measured value."}, "notes": ["The conductivity is the ordered model's. Scattering by disorder is left out, so the disordered alloy's may be several times lower, above all where it mixes unlike masses.", "Wavevectors q are in the reciprocal axes of the conventional cell.", "The values leave out spin–orbit coupling.", "The remaining notes are on the crystal's structure and ground state.", "Without spin–orbit coupling, a narrow gap in r²SCAN+rVV10 of a compound of Sb, Te, Hg or Tl can be too wide as well as too narrow.", "With spin–orbit coupling a gap in r²SCAN+rVV10 is usually too narrow, so it needn't be nearer the real one than the gap without."], "caution": "Some of these results are doubtful; see the notes after them.", "structure": {"cell": {"a": 6.414}, "sites": [["Cd", "4e", 0.2409, 0.2409, 0.2409], ["Te", "3c", 0, 0.5, 0.5], ["Se", "1a", 0, 0, 0]], "relaxed_in": "r²SCAN+rVV10", "starting_structure": "an ordered model of a disordered alloy, made by putting other elements into a structure from the Materials Project or the Crystallography Open Database and relaxing it with the learned potential PET-OMat"}, "values": {"conductivity_W_per_m_K": null}, "ground_state": {"method": "r²SCAN+rVV10", "program": "dft", "energy_above_hull_meV_per_atom": 11, "magnetic_order": "none"}, "notes_on_the_results": {"notes": ["The conductivity isn't settled, since in displacements as large as thermal motion's at 600 K the cubic forces are 33.3% of the harmonic ones, and we trust force constants of the lattice at rest only up to 30%. Its phonons' widths are on average 8.0% of their frequencies. The fitted force constants give no imaginary phonon.", "The solution itself came to 1.40 W/(m K), as a mean over directions. That and the figures below may be far off, and count as no values. In our tests, crystals that were too anharmonic mostly came out at 0.4 to 0.9 times their measured conductivities, but CuI at 4 times. The force constants were fitted to the forces in 78 randomly displaced supercells, with Born charges found by perturbation theory with r²SCAN.", "The heat capacity is 1.25 MJ/(m³ K). In displacements as large as classical thermal motion's, the cubic forces are 33% of the harmonic ones. The strongest bonds set that figure, which says little of a loosely held atom. Over all the modes, most of which carry little heat, the phonons' widths are on average 8.0% of their frequencies, and would be 4.6% without four-phonon scattering. Four-phonon collisions make 42% of the scattering of those that carry the heat.", "Half of the heat is carried by phonons below 21 cm⁻¹, and nine tenths below 72, in a spectrum that reaches 181. Half is carried by free paths of over 34 nm, in modes that hold 0.75% of the heat capacity. Half is carried by phonons that are faster than 1.6 km/s, and half by those that live longer than 22 ps. These medians follow whichever modes still carry the heat, so more scattering can raise them.", "By frequency, in steps of 10 cm⁻¹ from zero, the shares of the heat are 14, 31, 23, 8, 7, 4, 2, 2, 2 and 3%, with 3% above 100. By branch, counted from the lowest at each wavevector, the first 6 carry 29, 27, 16, 1, 2 and 3%, and the other 18 together 23%.", "These are the 8 modes with the largest shares of the heat on this mesh of 1,331 wavevectors, each with its number of equivalent wavevectors, its frequency, speed and lifetime, and their joint share: branch 3 at q = (1/11, 0, 0), ×6, 15 cm⁻¹, 3.1 km/s, 83 ps, 8.3%; branch 2 at q = (1/11, 0, 0), ×6, 8 cm⁻¹, 1.7 km/s, 200 ps, 5.8%; branch 1 at q = (1/11, 0, 0), ×6, 8 cm⁻¹, 1.7 km/s, 200 ps, 5.8%; branch 3 at q = (1/11, 1/11, 0), ×12, 22 cm⁻¹, 3.2 km/s, 23 ps, 4.2%; branch 2 at q = (1/11, 1/11, 0), ×12, 13 cm⁻¹, 1.9 km/s, 64 ps, 3.9%; branch 1 at q = (2/11, 1/11, 0), ×24, 14 cm⁻¹, 1.6 km/s, 50 ps, 3.8%; branch 1 at q = (2/11, 1/11, 1/11), ×24, 16 cm⁻¹, 1.5 km/s, 48 ps, 3.0%; branch 2 at q = (2/11, 1/11, 0), ×24, 19 cm⁻¹, 1.6 km/s, 37 ps, 2.7%. The modes nearest Γ also stand for the longer waves that the mesh misses, so their shares, and those of the lowest frequencies, depend on the mesh. The four-phonon rates are sampled at random, so the lifetime and share of a mode that is scattered mostly that way can be far off.", "It would be 88% higher without four-phonon scattering, the same with one isotope of each element, and 1% lower by relaxation times, which treat every collision as resisting the flow. The rise without four-phonon scattering is more than those collisions' share suggests, partly since it rests on modes with little other scattering, which are sampled coarsely. Tunnelling between modes gives 10% of it, or 0.14 W/(m K), which is left out of the shares of the heat above. Tunnelling isn't calculated again for any figure in grains, with one isotope or without four-phonon scattering. Our own correction for the longest sound waves, which phono3py's mesh samples poorly, gives 12% of the conductivity. In grains of 100 nm, whose walls scatter every phonon, it is 0.96 W/(m K), or 69% as much.", "At 600 K its phonons are strongly damped. Heat then also shifts their frequencies, which is left out, and can change the value by a third or more.", "A separate calculation of its harmonic spectrum, by frozen waves, found no imaginary mode at its own wavevectors."]}, "run_times": {"this_property": ["Drawing of randomly displaced supercells: 1 s on 4 vCPUs (AMD EPYC).", "r²SCAN+rVV10 single point, 58 runs: from 9 s (32 atoms, 2×2×2 k-mesh) to 28 s (40 atoms, 12 k-points) on 16 vCPUs (AMD EPYC), summing to 15 min.", "r²SCAN+rVV10 single point, 24 runs: from 15 s (24 atoms, 2×2×2 k-mesh) to 31 s (24 atoms, 9 k-points) on 4 vCPUs (AMD EPYC), summing to 8.4 min.", "r²SCAN DFPT permittivity and Born charges with their ground state (8 atoms, 5×5×5 k-mesh, 7×7×7 k-mesh for the density and further k-points of its own for the field's response): 41 s on 16 vCPUs (AMD EPYC).", "phono3py and FourPhonon, phonon Boltzmann transport with three-phonon scattering and randomly sampled four-phonon processes, after a fit of force constants to given forces (8 atoms, 1,331 three-phonon q-points): 78 s on 16 vCPUs (AMD EPYC).", "Together these used 5.2 vCPU-hours."]}}